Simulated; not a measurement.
{"formula": "Zr5MoZn4", "space_group": "P4/mmm", "property": "orbital make-up of the electronic states", "method": {"name": "r²SCAN, with Löwdin's projections of the states", "program": "our DFT code", "known_error": "In our tests on 61 crystals, our DFT code and VASP agreed within 0.05 eV on a centre and 1 point on a share nine times in ten, but another choice of orbitals often changes a share by 10 to 60% of itself, and typically moves a centre by 0.1 eV, or by 0.3 for an early metal's d and 0.7 for a metal's p."}, "notes": ["Our DFT code projects the states on free atoms' orbitals, made orthogonal by Löwdin's method, and our own script averages over energy, so counts and shares are approximate.", "A shell's centre is the mean energy of the middle 80% of its filled states, over all its element's atoms, and its marks are the means around their 10% and 90% points. Its count includes its share of the bonds, so a formally empty shell has one too.", "In our tests against measurement (in arXiv:1505.05245 and arXiv:2007.11150), r²SCAN put the d states of Zn and Cd 1.6 to 3.2 eV too high.", "Energies are from the Fermi level, and states are counted down to −17 eV. A shell may have gaps between its marks, so its centre is a mean and needn't be a level. Weight in a distant band can pull a mark far out, and the centre too.", "Densities of states are of both spins, and are converged to about 5%, except beside narrow peaks and in dips. Those at the Fermi level are averaged over about 0.1 eV, so beside a steep edge they take in its tail.", "The rest of the states lies in shells that aren't named, such as most elements' outer s, or in no orbital, as between the atoms. Most metals' empty p shells aren't projected on, so their neighbours' counts and shares take in part of that weight."], "values": {"filled_shells": {"Zr 4d": {"electrons_per_atom": 3.4, "centre_eV": -1.62, "lower_mark_eV": -4.5, "upper_mark_eV": -0.3}, "Mo 4d": {"electrons_per_atom": 5.5, "centre_eV": -1.51, "lower_mark_eV": -2.9, "upper_mark_eV": -0.5}, "Zn 3d": {"electrons_per_atom": 9.9, "centre_eV": -7.18, "lower_mark_eV": -7.4, "upper_mark_eV": -7.0}}, "states_at_the_fermi_level_per_eV_per_atom": 0.54, "mean_states_per_eV_per_atom_in_ranges_from_the_fermi_level": {"−1.5 to 0 eV": 0.97, "−0.3 to 0 eV": 0.71, "0 to 0.3 eV": 0.44, "0 to 1.5 eV": 0.59}, "shares_at_the_fermi_level_percent": {"Zr 4d": 57, "Mo 4d": 17, "Zn 3d": 1, "the rest": 25}, "states_at_the_fermi_level_per_eV_per_atom_of_its_element": {"Zr 4d": 0.62, "Mo 4d": 0.93, "Zn 3d": 0.011}}, "structure": {"cell": {"a": 3.37, "c": 16.313}, "sites": [["Zr", "1a", 0, 0, 0], ["Zr", "2g", 0, 0, 0.2007], ["Zr", "2g", 0, 0, 0.4039], ["Mo", "1d", 0.5, 0.5, 0.5], ["Zn", "2h", 0.5, 0.5, 0.0999], ["Zn", "2h", 0.5, 0.5, 0.3007]], "relaxed_in": "r²SCAN", "starting_structure": "a calculated one from the Alexandria database"}, "ground_state": {"method": "r²SCAN", "program": "our DFT code", "energy_above_hull_meV_per_atom": 10, "magnetic_order": "none"}, "notes_on_the_results": {"notes": ["Within 1.5 eV of the Fermi level the density of states, per eV and atom and averaged over about 0.1 eV, is highest (1.21) at −0.55 eV. It stays above half of that from −2.63 to −0.08 eV, which reaches beyond those 1.5 eV. Within 1.5 eV of the Fermi level it is lowest (0.41) at +0.20 eV."]}, "run_times": {"this_property": ["Our DFT code, r²SCAN single point with density of states (10 atoms, 363 k-points, 1,444-point k-mesh for the density of states): 18 s on 16 vCPUs (AMD EPYC)."]}}